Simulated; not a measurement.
{"reaction": "InMe2(dmp) → InMe2 + dmp", "what": "Loss of dmp from (3-dimethylaminopropyl)dimethylindium (DADI) as a radical, in the gas", "ligands": {"Me": "methyl", "dmp": "3-dimethylaminopropyl"}, "about": "Each species is calculated as one uncharged molecule in vacuum, in its lowest form found, whatever its form in a real solid, liquid or vapour. Molecules are chosen to fill series, and some have never been made.", "series": ["Loss of dmp from MMe2(dmp) as a radical, in the gas", "Loss of X from InMe2X as a radical, in the gas", "Loss of dmp from In(dmp)Z2 as a radical, in the gas"], "method": {"program": "The DFT code, in Gaussian basis sets, with all electrons and scalar relativity (X2C).", "structures": "Shapes, conformers and spins were searched with the learned potential OrbMol-v2. The lowest few of each spin were then relaxed in PBE0-D3(BJ), which also gave the harmonic vibrations. That used x2c-TZVPPall on C and H, and the energies' basis on other atoms.", "energies": "Single points on those structures, each with a search for lower electronic states, in x2c-TZVPPall (quadruple zeta from K on) with added diffuse functions, and with no counterpoise correction. Open shells are unrestricted, and so is a singlet where that lowers it. Each species has the spin that is lowest in ωB97M-V, which is the main method. ωB97M(2) is a double hybrid.", "CCSD(T)": "On restricted Hartree–Fock orbitals, in x2c-TZVPPall, plus MP2's change on going to x2c-QZVPPall with added diffuse functions. Hf to Hg instead have cc-pwCVTZ-PP and cc-pwCVQZ-PP, with core potentials. The valence is correlated, with any shells just under it, and the rest is frozen. It isn't extrapolated to a complete basis.", "thermal_terms": "An ideal gas at 1 bar, of rigid rotors with PBE0-D3(BJ)'s unscaled harmonic vibrations. The entropy of modes under about 100 cm⁻¹ is damped by Grimme's formula. Only one conformer counts, so entropies and free energies of floppy molecules are rough. All the methods share these terms, and the spin–orbit shift.", "charges_and_bond_orders": "Intrinsic charges and spin populations come from the DFT code's own form of intrinsic atomic orbitals, and bond orders are Wiberg–Mayer indices in similar orbitals.", "spin_orbit_coupling": "Its shift is that of self-consistent two-component PBE0, in a triple-zeta basis with spin–orbit core potentials on heavy atoms. A light degenerate radical has its first-order lowering instead, and a free F, Cl or Br atom has its hydride's shift plus that lowering (an atom's from the DFT code's built-in PBE atom)."}, "check_against_measurements": "This reaction counts as unchecked, as the check had too few cases like it. On 36 measured main-group bond enthalpies (nearly all to H, halogens or alkyls, and none of them to Ga or In), ωB97M-V is off by a mean of 10 kJ/mol (3.1%), and passes the marks that were set beforehand.", "check_of_the_search": "Of 139 random reactions that were searched again, with 2.5 times the effort and other random starts, 0 of 263 species and 2 of 32 saddles came out over 4 kJ/mol lower. The largest fall in a barrier was 41 kJ/mol (13%). The reaction enthalpies moved by a mean of 0.1 kJ/mol (0.04%). That leaves out 1 whose repeat hadn't ended.", "products_less_reactants": {"enthalpy_at_298_K_kJ_per_mol": {"ωB97M-V": 322.8, "PBE0-D3(BJ)": 302.5, "r²SCAN-D4": 288.8, "ωB97M(2)": 329.0, "CCSD(T)": 327.6}, "agreement": "The 5 values agree on its sign. They span 40 kJ/mol, or 12% of ωB97M-V's.", "its_parts_kJ_per_mol": {"ωB97M-V electronic energy": 337.7, "spin–orbit shift": -0.2, "PBE0-D3(BJ) zero-point energy": -18.6, "heating to 298 K": 3.9}, "PBE0-D3(BJ)_entropy_at_298_K_J_per_mol_K": 221, "ωB97M-V_Gibbs_energy_at_1_bar_kJ_per_mol": {"298 K": 257, "500 K": 212, "700 K": 168}, "D3(BJ)_dispersion's_part_of_PBE0's_value_kJ_per_mol": 21.5}, "the_broken_bond_in_PBE0-D3(BJ)": {"ligand": "dmp", "binds": "by 2 of its 2 possible donor atoms", "distances_Å": {"In–C": 2.196, "In–N": 2.426}, "sum_of_those_bonds'_orders": 1.1, "ligand's_intrinsic_charge_e": -0.16, "ligand's_Bader_charge_e": -0.36, "electronic_energy_to_part_the_unrelaxed_fragments_kJ_per_mol": 360, "their_relaxation_afterwards_kJ_per_mol": {"the rest": -1, "the ligand": -42}}, "ceilings_on_the_rate": {"method": "A rough ceiling, as no path was searched: the equilibrium constant, times the rate at which the two products would rejoin if every collision of hard spheres 5 Å across did so, and at most kT/h. A barrier to rejoining, a change of spin or the need to line up makes the real rate lower, perhaps by powers of ten. It's the forward rate alone, in the high-pressure limit, so a small molecule at a reactor's pressure can be far slower, and a surface far faster. The rates aren't checked against measurements, and an error of 10 kJ/mol changes one 8-fold at 300 °C. The methods share their entropies, whose error can be tenfold too, and isn't in the spread.", "200 °C": {"log10_of_the_rate_per_s": {"ωB97M-V": -14.4, "PBE0-D3(BJ)": -12.1, "r²SCAN-D4": -10.6, "ωB97M(2)": -15.0, "CCSD(T)": -14.9}, "spread_across_methods_in_powers_of_ten": 4.4, "in_ωB97M-V": {"set_by": "the products' parting", "ΔH_kJ_per_mol": 322, "log10_of_the_prefactor_of_exp(−ΔH/RT)_per_s": 21.2}}, "300 °C": {"log10_of_the_rate_per_s": {"ωB97M-V": -8.2, "PBE0-D3(BJ)": -6.3, "r²SCAN-D4": -5.1, "ωB97M(2)": -8.7, "CCSD(T)": -8.6}, "spread_across_methods_in_powers_of_ten": 3.7, "in_ωB97M-V": {"set_by": "the products' parting", "ΔH_kJ_per_mol": 322, "log10_of_the_prefactor_of_exp(−ΔH/RT)_per_s": 21.1}}, "400 °C": {"log10_of_the_rate_per_s": {"ωB97M-V": -3.9, "PBE0-D3(BJ)": -2.3, "r²SCAN-D4": -1.2, "ωB97M(2)": -4.3, "CCSD(T)": -4.2}, "spread_across_methods_in_powers_of_ten": 3.1, "in_ωB97M-V": {"set_by": "the products' parting", "ΔH_kJ_per_mol": 321, "log10_of_the_prefactor_of_exp(−ΔH/RT)_per_s": 21.0}}}, "species": [{"species": "InMe2(dmp)", "name": "(3-dimethylaminopropyl)dimethylindium (DADI)", "formula": "C7H18InN", "spin": "singlet", "starts_relaxed": {"by the learned potential": 24, "by DFT, until clearly higher": 1}, "in_PBE0-D3(BJ)": {"bonds_to_the_centre": [{"ligand": "Me", "count": 2, "distances_Å": {"In–C": 2.176}, "bond_order": 0.83, "relaxed_force_constant_N_per_m": 178, "ligand's_intrinsic_charge_e": -0.36}, {"ligand": "dmp", "count": 1, "binds": "by 2 of its 2 possible donor atoms", "distances_Å": {"In–C": 2.196, "In–N": 2.426}, "sum_of_those_bonds'_orders": 1.1, "ligand's_intrinsic_charge_e": -0.16}], "angles_degrees": {"C–In–C": [119, 120], "C–In–N": [81, 101]}, "centre's_charge_e": {"intrinsic": 0.88, "Bader": 1.26}, "dipole_moment_D": 3.26, "highest_filled_level_eV": -6.17, "orbital_gap_eV": 5.82, "zero_point_energy_kJ_per_mol": 626.5, "entropy_at_298_K_J_per_mol_K": 488, "strongest_harmonic_infrared_bands_[cm⁻¹,km/mol]": [[716, 55], [3003, 116], [3021, 89], [3042, 55], [3129, 73]], "atoms_Å": "In 0.000 0.000 0.000; C 1.605 -1.017 -1.061; H 1.815 -1.979 -0.589; H 2.527 -0.433 -1.053; H 1.329 -1.215 -2.099; C -2.015 -0.818 -0.120; H -2.750 -0.123 0.290; H -2.079 -1.745 0.453; H -2.291 -1.049 -1.151; C 0.456 1.481 1.556; C 0.700 2.809 0.846; C -0.303 3.053 -0.271; N -0.245 2.022 -1.318; C -1.458 2.028 -2.123; C 0.920 2.203 -2.176; H 1.318 1.201 2.162; H -0.399 1.567 2.233; H 1.715 2.839 0.436; H 0.638 3.665 1.530; H -0.168 4.046 -0.725; H -1.311 3.022 0.152; H -1.403 1.243 -2.878; H -2.323 1.834 -1.489; H -1.597 2.992 -2.632; H 0.873 3.164 -2.706; H 0.964 1.396 -2.907; H 1.834 2.171 -1.586"}}, {"species": "InMe2", "name": "dimethylindium", "formula": "C2H6In", "spin": "doublet", "⟨S²⟩_in_ωB97M-V": 0.754, "starts_relaxed": {"by the learned potential": 16, "by DFT, until clearly higher": 1}, "in_PBE0-D3(BJ)": {"bonds_to_the_centre": [{"ligand": "Me", "count": 2, "distances_Å": {"In–C": 2.196}, "bond_order": 0.87, "relaxed_force_constant_N_per_m": 154, "ligand's_intrinsic_charge_e": -0.31}], "angles_degrees": {"C–In–C": [118]}, "centre's_charge_e": {"intrinsic": 0.63, "Bader": 0.77}, "centre's_intrinsic_spin_population": 0.71, "dipole_moment_D": 0.25, "highest_filled_level_eV": -4.88, "orbital_gap_eV": 2.68, "zero_point_energy_kJ_per_mol": 181.3, "entropy_at_298_K_J_per_mol_K": 340, "strongest_harmonic_infrared_bands_[cm⁻¹,km/mol]": [[467, 48], [718, 47], [3043, 39], [3134, 24], [3164, 14]], "atoms_Å": "In 0.000 0.000 0.000; C 1.225 0.946 -1.559; H 1.843 1.720 -1.097; H 1.878 0.186 -1.992; H 0.613 1.384 -2.345; C 0.968 -0.555 1.892; H 0.259 -0.539 2.718; H 1.372 -1.564 1.794; H 1.788 0.138 2.093"}}, {"species": "dmp", "name": "3-dimethylaminopropyl radical", "formula": "C5H12N", "smiles": "[CH2]CCN(C)C", "spin": "doublet", "⟨S²⟩_in_ωB97M-V": 0.753}], "run_times": ["search over shapes, conformers and spins, with the learned potential OrbMol-v2, 3 runs (9 to 27 atoms): 23 to 131 s each on 4 vCPUs (AMD EPYC).", "PBE0-D3(BJ) relaxations and vibrations, in the DFT code (27 atoms): 184 s on 16 vCPUs (AMD EPYC).", "single points in four functionals, with PBE0's charges and bond orders, in the DFT code (27 atoms): 122 s on 16 vCPUs (AMD EPYC).", "PBE0-D3(BJ) relaxations and vibrations, in the DFT code (9 atoms): 76 s on 4 vCPUs (AMD EPYC).", "single points in four functionals, with PBE0's charges and bond orders, in the DFT code (9 atoms): 70 s on 4 vCPUs (AMD EPYC).", "PBE0-D3(BJ) relaxations and vibrations, in the DFT code (18 atoms): 72 s on 8 vCPUs (AMD EPYC).", "single points in four functionals, with PBE0's charges and bond orders, in the DFT code (18 atoms): 45 s on 8 vCPUs (AMD EPYC).", "PBE0 single points without and with spin–orbit coupling, in the DFT code (27 atoms): 22 s on 8 vCPUs (AMD EPYC).", "CCSD(T) in a triple-zeta basis, and MP2 in a quadruple-zeta one, in the DFT code (27 atoms): 31 s on one H200.", "PBE0 single points without and with spin–orbit coupling, in the DFT code, 2 runs (9 to 18 atoms): 22 to 68 s each on 4 vCPUs (AMD EPYC).", "CCSD(T) in a triple-zeta basis, and MP2 in a quadruple-zeta one, in the DFT code (9 atoms): 49 s on 8 vCPUs (AMD EPYC).", "CCSD(T) in a triple-zeta basis, and MP2 in a quadruple-zeta one, in the DFT code (18 atoms): 506 s on 16 vCPUs (AMD EPYC).", "PBE0-D3(BJ) single points of the two unrelaxed fragments, in the DFT code (9 atoms): 8 s on 8 vCPUs (AMD EPYC)."]}